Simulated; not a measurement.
{"formula": "Ag2CdSiSe3S", "space_group": "Cm", "property": "point defect", "of": {"defect": "Si vacancy"}, "method": {"name": "HSE06 supercell at one k-point, with the atoms held where r²SCAN+rVV10 left them after a search in PBEsol, and corrected for its size", "program": "VASP 6.6.1, with our DFT code for the band gap and the permittivities, and pydefect 0.10.1 for the correction", "known_error": "This sort of defect wasn't checked systematically, but donors' levels deeper than 0.1 eV were 0.3 eV from measured ones on average, and anion vacancies' 0.5 eV."}, "notes": ["Charges from +2 to −4 were calculated, in a supercell of 48 atoms whose images lie 10.8 Å apart. There, at one mean-value k-point, away from Γ, VASP relaxed 53 defect structures with PBEsol, and then, with r²SCAN+rVV10, the best at each charge that the defect held. A relaxation stops, often at its first step in the second functional, once it is predicted to gain under 4 meV more in the first or 8 meV in the second, and that gain is counted. One that runs out of steps may have up to 50 meV left. The size correction (after Kumagai and Oba) uses a static permittivity of 8.9 to 10.6 by axis.", "VASP then ran HSE06 on six of the defect's structures and on the perfect cell, with the atoms held. Those are the states that were stable in r²SCAN or might become so, and the hybrid hasn't tested any other charge. The valence-band top is the perfect cell's highest level, moved by r²SCAN's step from its k-point to the true top, and the gap of 1.5 eV is HSE06's by our DFT code.", "The remaining notes are on the crystal's structure and ground state.", "r²SCAN+rVV10 puts Cu's and Ag's filled d levels too high, so such a compound's gap is typically 0.6 to 1.1 eV too narrow, and can close."], "caution": "Some of these results are doubtful; see the notes after them.", "structure": {"cell": {"a": 8.05, "b": 8.149, "c": 7.134, "beta": 123.69}, "sites": [["Ag", "4b", 0, 0.2303, 0], ["Cd", "2a", 0.5122, 0, 0.4839], ["Si", "2a", 1.0114, 0, 0.4836], ["Se", "2a", 0.6703, 0, 0.2408], ["Se", "4b", 0.1157, 0.2221, 0.7178], ["S", "2a", 0.1257, 0, 0.2758]], "relaxed_in": "r²SCAN+rVV10", "starting_structure": "a calculated one from the Open Quantum Materials Database"}, "values": {"host_band_gap_eV": 1.52, "stable_charges": null, "transition_levels": [{"charges": "+2/+1", "above_valence_band_eV": 0.54, "below_conduction_band_eV": 0.98}, {"charges": "+1/-1", "above_valence_band_eV": null, "below_conduction_band_eV": null}, {"charges": "-1/-2", "above_valence_band_eV": 0.88, "below_conduction_band_eV": 0.63}]}, "ground_state": {"method": "r²SCAN+rVV10", "program": "our DFT code", "energy_above_hull_meV_per_atom": 43, "magnetic_order": "none"}, "notes_on_the_results": {"notes": ["The study in r²SCAN has these doubts. The closed shell at a charge of 0 came out unstable beside a stable open one, from whose structure it wasn't started. So a lower form or spin of it may have been missed, and its energy and levels aren't settled. That charge may be the lowest in mid-gap, so the energy there isn't settled. The hybrid ran only on its structures, so a level beside a charge of 0 isn't settled here either.", "As the Fermi level rises through the gap, the defect's charge seems to go from +2 to +1, then −1, then −2. (+2/+1) lies 0.54 eV above the valence-band top and 0.98 eV below the conduction-band bottom. (+1/−1) isn't settled, and came out 0.71 eV above the valence-band top and 0.81 eV below the conduction-band bottom. It takes more than one electron at once (negative U), and there the charge 0 lies 0.16 eV higher. (−1/−2) lies 0.88 eV above the valence-band top and 0.63 eV below the conduction-band bottom.", "Counting from the valence-band top, the study from r²SCAN+rVV10's energies, in the same gap, has (+2/+1) at 0.46 eV; (+1/−1) at 0.49 eV; (−1/−2) at 1.08 eV. Not all of that study's levels are settled.", "At a charge of −2, one Cd atom nearby moves 2.1 Å towards the site, and then has 5 Se at 2.66 to 2.95 Å, and one S and one Se have formed a bond of 2.26 Å. At a charge of −1, with one unpaired electron and 47% of the atoms' spin on one S and three Se, one Cd atom nearby moves 2.0 Å towards the site, and then has 5 Se at 2.68 to 2.93 Å and 1 Ag at 3.26 Å, and one S and one Se have formed a bond of 2.23 Å. At a charge of +1, with one unpaired electron and 74% of the atoms' spin on two Se and one S, one Se atom nearby moves 2.4 Å, into the empty site, and then has 1 S at 2.38 Å and 2 Se at 2.41 to 2.54 Å. At a charge of +2, one Se atom nearby moves 2.2 Å, into the empty site, and then has 1 S at 2.22 Å and 2 Se at 2.42 Å.", "At a charge of +2, −1 and −2 at least one starting structure didn't settle, or rearranged the whole cell, and is left out. At a charge of −2 or above, the vacancy's holes can bond the anions around it in many ways. So further starting structures brought those anions together, or moved one towards the empty site. The most promising new structures, if any, were also relaxed in r²SCAN+rVV10, and count where it finds them clearly lower. A still lower one isn't ruled out.", "At a charge of +1 and +2 it has in effect become Se on Si's site beside a vacancy of Se. No barrier to that change was calculated, so a plain vacancy may persist, with other levels. Only the nearest neighbours are listed, so longer bonds may be left out."]}, "run_times": {"this_property": ["Our DFT code, r²SCAN single point, 2 runs (8 atoms): 14 s (60 k-points) and 16 s (200 k-points) on 4 vCPUs.", "Our DFT code, r²SCAN single point with band energies, 3 runs (8 atoms): from 15 s (128 k-points, bands at 10 k-points) to 46 s (128 k-points, bands at 173 k-points) on 4 vCPUs, summing to 81 s.", "Our DFT code, HSE06 single point with band energies (8 atoms, 75 k-points, bands at 2 k-points): 1.7 min on 16 vCPUs (AMD EPYC).", "Our DFT code, r²SCAN DFPT Γ-point phonons, permittivity and Born charges with their ground state (8 atoms, 128 k-points, 432-point k-mesh for the density and further k-points of its own for the field's response): 2.0 min on 16 vCPUs (AMD EPYC).", "pydefect, finite-size charge corrections, 57 runs: 2 to 3 s each on 4 vCPUs (AMD EPYC), summing to 2.2 min.", "Its runs, timed or not, include those on the perfect crystal, and the semilocal search for the defect's structures."]}}